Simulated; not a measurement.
{"formula": "BaDyCuTe3", "space_group": "Cmcm", "property": "effective masses", "method": {"name": "r²SCAN+rVV10 without spin–orbit coupling or phonons, as the bare bands' conductivity masses, averaged over each edge's carriers at 300 K", "program": "Our DFT code and BoltzTraP2 26.3.1", "known_error": "We have no test with 4f electrons in the core, and in our tests against HSE06 with spin–orbit coupling, r²SCAN's mean masses were 8% off for the electrons of 12 semiconductors and 13% off for the holes of nine, which were mostly too light."}, "notes": ["A carrier's mass is the harmonic mean over directions.", "The distance to the next band is the least at one k-point, among the states within 0.1 eV of the edge.", "Spin–orbit coupling on its heavy atoms can change the masses markedly.", "Real 4f levels, which are left out, can lie within the gap, and then take the place of a band edge.", "Coordinates of k are in the reciprocal axes of the conventional cell.", "The remaining notes are on the crystal's structure and ground state.", "Dy is calculated as trivalent, with its 4f electrons held in the core, so their moment and levels are left out. Its PAW file is pslibrary's, regenerated with an added f projector that was set by agreement with VASP.", "r²SCAN+rVV10 puts Cu's and Ag's filled d levels too high, so such a compound's gap is typically 0.6 to 1.1 eV too narrow, and can close.", "With spin–orbit coupling a gap in r²SCAN+rVV10 is usually too narrow, so it needn't be nearer the real one than the gap without.", "The ground state's values with spin–orbit coupling are our DFT code's without it, plus the changes that VASP finds in r²SCAN, since our DFT code can't add it with our PAW files that hold 4f electrons in the core."], "caution": "The crystal's structure or ground state is in some doubt; see the notes after the results.", "structure": {"cell": {"a": 4.401, "b": 14.794, "c": 11.325}, "sites": [["Ba", "4c", 0, 0.2507, 0.25], ["Dy", "4a", 0, 0, 0], ["Cu", "4c", 0, 0.5331, 0.25], ["Te", "4c", 0, 0.9305, 0.25], ["Te", "8f", 0, 0.3628, 0.5609]], "relaxed_in": "r²SCAN+rVV10", "starting_structure": "a calculated one from the Materials Project"}, "values": {"electron_mass_mₑ": 0.49, "electron_masses_by_direction_mₑ": {"along a": 0.28, "along b": 0.78, "along c": 0.8}, "electron_density_of_states_mass_mₑ": 0.55, "effective_density_of_conduction_states_at_300_K_per_cm3": 1e+19, "conduction_bottom_at": "zone-boundary point k = (0, 1, 0)", "distance_to_the_next_conduction_band_eV": 0.42, "hole_mass_mₑ": 0.46, "hole_masses_by_direction_mₑ": {"along a": 0.26, "along c": 0.67, "along b": 0.82}, "hole_density_of_states_mass_mₑ": 0.52, "effective_density_of_valence_states_at_300_K_per_cm3": 9.4e+18, "valence_top_at": "Γ", "distance_to_the_next_valence_band_eV": 0.01}, "ground_state": {"method": "r²SCAN+rVV10", "program": "our DFT code", "energy_above_hull_meV_per_atom": 0, "magnetic_order_without_4f_moments": "none"}, "notes_on_the_results": {"notes": ["The remaining notes are on the crystal's structure and ground state.", "The ground state's band edges weren't searched for again with spin–orbit coupling, so its gap with that may be too wide."]}, "run_times": {"this_property": ["Our DFT code, r²SCAN+rVV10 single point with band energies, 6 runs (12 atoms, 80 k-points): from 11 s (bands at 33 k-points) to 25 s (bands at 167 k-points) on 16 vCPUs (AMD EPYC), summing to 1.7 min.", "BoltzTraP2, band interpolation and Boltzmann transport (12 atoms, 6 bands, 310 irreducible k-points): 23 s on 4 vCPUs (AMD EPYC).", "Together these used 29 vCPU-minutes."]}}